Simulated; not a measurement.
{"formula": "Hf4AuGaN2", "space_group": "P-6m2", "property": "orbital make-up of the electronic states", "method": {"name": "r²SCAN, with Löwdin's projections of the states", "program": "our DFT code", "known_error": "In our tests on 61 crystals, our DFT code and VASP agreed within 0.05 eV on a centre and 1 point on a share nine times in ten, but another choice of orbitals often changes a share by 10 to 60% of itself, and typically moves a centre by 0.1 eV, or by 0.3 for an early metal's d and 0.7 for a metal's p."}, "notes": ["Our DFT code projects the states on free atoms' orbitals, made orthogonal by Löwdin's method, and our own script averages over energy, so counts and shares are approximate.", "A shell's centre is the mean energy of the middle 80% of its filled states, over all its element's atoms, and its marks are the means around their 10% and 90% points. Its count includes its share of the bonds, so a formally empty shell has one too.", "What a shell has below the lowest energy that is counted, as in the 2s bands of N, O and F, is left out, so its count can be short.", "Energies are from the Fermi level, and states are counted down to −12 eV, or −17 for Ga 4s. A shell may have gaps between its marks, so its centre is a mean and needn't be a level. Weight in a distant band can pull a mark far out, and the centre too.", "Densities of states are of both spins, and are converged to about 5%, except beside narrow peaks and in dips. Those at the Fermi level are averaged over about 0.1 eV, so beside a steep edge they take in its tail.", "The rest of the states lies in shells that aren't named, such as most elements' outer s, or in no orbital, as between the atoms. Most metals' empty p shells aren't projected on, so their neighbours' counts and shares take in part of that weight.", "These states are calculated without spin–orbit coupling, which would split Au 5d and Hf 5d."], "values": {"filled_shells": {"Hf 5d": {"electrons_per_atom": 2.7, "centre_eV": -3.1, "lower_mark_eV": -6.6, "upper_mark_eV": -0.5}, "Au 5d": {"electrons_per_atom": 9.5, "centre_eV": -4.9, "lower_mark_eV": -5.9, "upper_mark_eV": -3.4}, "Ga 4s": {"electrons_per_atom": 1.1, "centre_eV": -6.37, "lower_mark_eV": -8.8, "upper_mark_eV": -3.6}, "Ga 4p": {"electrons_per_atom": 2.2, "centre_eV": -2.68, "lower_mark_eV": -6.9, "upper_mark_eV": -1.0}, "N 2p": {"electrons_per_atom": 4.0, "centre_eV": -5.75, "lower_mark_eV": -7.1, "upper_mark_eV": -4.2}}, "states_at_the_fermi_level_per_eV_per_atom": 0.31, "mean_states_per_eV_per_atom_in_ranges_from_the_fermi_level": {"−1.5 to 0 eV": 0.45, "−0.3 to 0 eV": 0.33, "0 to 0.3 eV": 0.3, "0 to 1.5 eV": 0.34}, "shares_at_the_fermi_level_percent": {"Hf 5d": 74, "Ga 4p": 5, "N 2p": 5, "Au 5d": 4, "the rest": 11}, "states_at_the_fermi_level_per_eV_per_atom_of_its_element": {"Hf 5d": 0.47, "Au 5d": 0.11, "Ga 4s": 0.012, "Ga 4p": 0.13, "N 2p": 0.06}}, "structure": {"cell": {"a": 3.232, "c": 13.82}, "sites": [["Hf", "2g", 0, 0, 0.3419], ["Hf", "2h", "1/3", "2/3", 0.1614], ["Au", "1a", 0, 0, 0], ["Ga", "1d", "1/3", "2/3", 0.5], ["N", "2i", "2/3", "1/3", 0.2504]], "relaxed_in": "r²SCAN", "starting_structure": "a calculated one from the Open Quantum Materials Database"}, "ground_state": {"method": "r²SCAN", "program": "our DFT code", "energy_above_hull_meV_per_atom": 65, "magnetic_order": "none"}, "notes_on_the_results": {"notes": ["Within 1.5 eV of the Fermi level the density of states, per eV and atom and averaged over about 0.1 eV, is highest (0.81) at the lower end of that range. Within 1.5 eV of the Fermi level it is lowest (0.19) at +0.50 eV."]}, "run_times": {"this_property": ["Our DFT code, r²SCAN single point with density of states (8 atoms, 507 k-points, 2,645-point k-mesh for the density of states): 75 s on 4 vCPUs (AMD EPYC)."]}}